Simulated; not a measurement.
{"formula": "PtTe", "space_group": "R-3m", "property": "dilute substitutional solute", "of": {"solute": "Co"}, "method": {"name": "r²SCAN+rVV10 supercell, relaxed in a fixed cell and corrected for its strain", "program": "dft", "known_error": "In pure non-magnetic metals, plain r²SCAN missed 22 measured heats of solution by 0.13 eV on average and up to 0.5, 32 changes of volume by 0.6 Å³ and up to 3.8, with transition metals' the worst, and 18 bindings with a vacancy by 0.07 eV and up to 0.2, and all three heats at saturation were 0.3 to 0.7 eV too high; no compound was checked."}, "notes": ["One atom of Co took the place of one of Pt or Te in a supercell of 48 atoms that repeats every 10.7 Å, and the atoms were relaxed in the fixed cell. Each of two unlike sites was calculated.", "The values leave out spin–orbit coupling."], "caution": "The crystal's structure or ground state is in some doubt; see the notes after the results.", "structure": {"cell": {"a": 3.964, "c": 20.212}, "sites": [["Pt", "6c", 0, 0, 0.1301], ["Te", "6c", 0, 0, 0.4024]], "relaxed_in": "r²SCAN+rVV10", "starting_structure": "a measured one from the Crystallography Open Database"}, "values": {"replaces": "Pt", "heat_of_solution_from_its_element_eV": 1.14, "chemical_potential_of_the_replaced_atom_for_that_heat_from_its_element_eV": -0.08, "heat_of_solution_at_saturation_eV": 1.42, "change_of_volume_Å3_per_solute_atom": -2.4, "solute_moment_μB": 1.4}, "ground_state": {"method": "r²SCAN+rVV10", "program": "dft", "energy_above_hull_meV_per_atom": 0, "magnetic_order": "none"}, "notes_on_the_results": {"notes": ["Its heat of solution on Pt is 1.14 eV, counted from ferromagnetic fcc Co (space group Fm-3m, lower in r²SCAN+rVV10 than its usual form). That is for the growth of the host that favours the solute most, with a chemical potential, counted from the element at 0 K, of −0.08 eV for Pt, in equilibrium with solid Pt₃Te₄ from the Materials Project. The heat would be 1.74 eV on Te, in the growth that favours each. So those differences needn't be site preferences. The Co prefers the site of Pt to that of Te by 0.69 eV where the host is grown poorest in Pt, and the site of Pt to that of Te by 0.52 eV where it is poorest in Te. At saturation the heat on Pt is 1.42 eV, with chemical potentials, counted from the elements at 0 K, of −0.28 eV for Co and −0.08 eV for Pt, in equilibrium with solid Pt₃Te₄ from the Materials Project and solid CoPt₂ from Alexandria. That heat depends on how stable solid CoPt₂ really is, for which only a predicted structure was used. The higher the heat at saturation, the less dissolves. r²SCAN puts the magnetic metal Co too low in energy beside many of its compounds, so a heat that is counted from it may be some tenths of an eV too high, above all where the solute loses its moment.", "With the Co on Pt, relaxing moves the nearest atoms: 3 Te by 0.14 Å inwards; 3 Pt by 0.04 Å inwards. The Co ends 0.11 Å off the site, and as nearest neighbours has 3 Te at 2.52 Å and 3 Pt at 2.63 Å. By the cell's stress and the host's bulk modulus, each atom of Co would shrink the crystal by 2.4 Å³, or 11% of a mean atom's volume. The Co has a moment of 1.35 μB. A real solute's may fluctuate or be screened, which this calculation can't show, and its size and heat depend on it. The cell has a net moment of 1.19 μB, along the solute's.", "On Te the Co would change the volume by +0.1 Å³, ends 1.17 Å off the site, has a moment of 2.22 μB, and has 6 Pt at 2.43 to 2.70 Å and 1 Te at 2.83 Å.", "No site between the atoms was calculated. Each cell was relaxed again after the Co had been pushed 0.3 Å off its place, so that no symmetry could hold it. That gained no more than 0.02 eV. A lower form may still have been missed. Zero-point motion and the entropy of vibrations are left out.", "The remaining notes are on the crystal's structure and ground state.", "Learned potentials relaxed some other structures of this formula and put them higher, and DFT didn't calculate them, so one may still be lower."]}, "run_times": {"this_property": ["Choice of a supercell: 4 s on 16 vCPUs (AMD EPYC).", "r²SCAN+rVV10 single point (4 atoms, 1,800 k-points): 27 s on 16 vCPUs (AMD EPYC).", "r²SCAN+rVV10 single point, 6 runs: from 28 s (4 atoms, 1,800 k-points) to 8.0 min (48 atoms, 150 k-points, spin-polarised) on 16 vCPUs (AMD EPYC), summing to 18 min.", "r²SCAN+rVV10 relaxation in a fixed cell, 8 runs (48 atoms, 16 k-points): from 54 s (4 steps) to 5.3 min (spin-polarised, 7 steps) on 16 vCPUs (AMD EPYC), summing to 18 min.", "Together these used 9.7 vCPU-hours.", "Its runs, timed or not, include those on the perfect crystal, but not any shared ones behind its elements' energies and its competing phases."]}}